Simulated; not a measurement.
{"formula": "Tl2InAlF6", "space_group": "R-3", "property": "electric field gradients and quadrupole couplings", "method": {"name": "r²SCAN", "program": "dft", "known_error": "In our tests on 74 crystals, 83 quadrupole couplings of various elements lay typically 10% from the measured ones, and within 25% four times in five, though small ones can be far off."}, "notes": ["The gradients are for atoms at rest. Vzz is the tensor's principal value of largest size. A coupling is the size of eQVzz/h, for the isotope's tabulated quadrupole moment Q (Stone, IAEA, INDC(NDS)-0833, 2021).", "Spin–orbit coupling is left out, which can move the gradients at and beside Tl and In. In our tests it moved some heavy elements' by next to nothing, and Bi's in Bi₂Se₃ by over half.", "We haven't compared a gradient at Tl with measurement, so the known error doesn't cover it.", "The remaining notes are on the crystal's structure and ground state.", "Without spin–orbit coupling, the gap in r²SCAN of a halide of Tl or Pb is typically about 10% too narrow.", "With spin–orbit coupling a gap in r²SCAN is usually too narrow, so it needn't be nearer the real one than the gap without."], "values": {"sites": {"Tl": {"Vzz_1e21_V_per_m2": -3.08, "asymmetry": 0.0}, "In": {"Vzz_1e21_V_per_m2": 1.13, "asymmetry": 0.0, "isotope": "115In", "quadrupole_coupling_size_MHz": 21.1, "highest_NQR_line_MHz": 3.52}, "Al": {"Vzz_1e21_V_per_m2": -0.114, "asymmetry": 0.0, "Vzz_axis": "along c", "isotope": "27Al", "quadrupole_coupling_size_MHz": 0.405, "highest_NQR_line_MHz": 0.121}, "F": {"Vzz_1e21_V_per_m2": 5.82, "asymmetry": 0.1}}}, "structure": {"cell": {"a": 6.436, "c": 14.138}, "sites": [["Tl", "6c", 0, 0, 0.2533], ["In", "3a", 0, 0, 0], ["Al", "3b", 0, 0, 0.5], ["F", "18f", 0.0605, 0.2535, 0.5753]], "relaxed_in": "r²SCAN", "starting_structure": "a calculated one from the Alexandria database"}, "ground_state": {"method": "r²SCAN", "program": "dft", "energy_above_hull_meV_per_atom": 46, "magnetic_order": "none"}, "notes_on_the_results": {"notes": ["By Löwdin's projections, Al's p orbital along the axis of Vzz holds 0.40 electrons, and the two across it 0.38 each on average. These counts move charge from anions to cations, so they compare only between sites with like neighbours, and to about 0.03 electron. In our tests an imbalance of under 0.2 electron followed the gradient poorly."]}, "run_times": {"this_property": ["r²SCAN single point with electric field gradients (10 atoms, 6×6×6 k-mesh): 15 s on 4 vCPUs (Intel Xeon).", "r²SCAN single point (10 atoms, 6×6×6 k-mesh): 17 s on 4 vCPUs (Intel Xeon).", "Together these used 2.1 vCPU-minutes."]}}